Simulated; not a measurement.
{"formula": "Cr3PdN", "space_group": "P-4m2", "property": "dilute substitutional solute", "of": {"solute": "Cu"}, "method": {"name": "r²SCAN supercell, relaxed in a fixed cell and corrected for its strain", "program": "dft", "known_error": "In pure non-magnetic metals, plain r²SCAN missed 22 measured heats of solution by 0.13 eV on average and up to 0.5, 32 changes of volume by 0.6 Å³ and up to 3.8, with transition metals' the worst, and 18 bindings with a vacancy by 0.07 eV and up to 0.2, and all three heats at saturation were 0.3 to 0.7 eV too high; no compound was checked; no magnet was checked in this functional."}, "notes": ["One atom of Cu took the place of one of Pd or Cr or N in an antiferromagnetic supercell of 80 atoms that repeats every 11.2 Å, and the atoms were relaxed in the fixed cell. Each of four unlike sites was calculated.", "An element's sites are numbered in the order in which the structure lists them.", "The remaining notes are on the crystal's structure and ground state.", "A non-collinear magnetic order, of which none was calculated, may be lower.", "r²SCAN can give a metal moments that are too large, or that the real one lacks, and can choose the wrong order.", "r²SCAN's large moments on Cr made several metals' volumes over 5% too large in our tests.", "r²SCAN puts the magnetic metals Cr, Fe and Co too low in energy beside many of their compounds, so this crystal's energy above the hull may be too high."], "caution": "Some of these results are doubtful; see the notes after them.", "values": {"replaces": "Pd", "heat_of_solution_from_its_element_eV": 0.48, "chemical_potential_of_the_replaced_atom_for_that_heat_from_its_element_eV": -0.3, "heat_of_solution_at_saturation_eV": 0.51, "change_of_volume_Å3_per_solute_atom": -1.5}, "structure": {"cell": {"a": 3.943, "c": 4.037}, "sites": [["Cr", "1a", 0, 0, 0], ["Cr", "2g", 0, 0.5, 0.4733], ["Pd", "1b", 0.5, 0.5, 0], ["N", "1d", 0, 0, 0.5]], "relaxed_in": "r²SCAN", "starting_structure": "a calculated one from the Materials Project"}, "ground_state": {"method": "r²SCAN", "program": "dft", "energy_above_hull_meV_per_atom": 24, "magnetic_order": "antiferromagnetic"}, "notes_on_the_results": {"notes": ["Its heat of solution on Pd is 0.48 eV, counted from fcc Cu (space group Fm-3m). By these energies the host lies above a mixture of other phases, and so can't grow in equilibrium. The conditions that those would set stand in for its growth, with a chemical potential, counted from the element at 0 K, of −0.30 eV for Pd. The heat would be 0.92 eV on Cr2, 0.96 eV on Cr1 and 3.73 eV on N. At saturation the heat on Pd is 0.51 eV, with chemical potentials, counted from the elements at 0 K, of −0.03 eV for Cu and −0.30 eV for Pd, in equilibrium with elemental Cr, solid CrPd (structure by analogy) and solid PdCu₃ from the Materials Project. That heat depends on how stable solid CrPd really is, for which only a predicted structure was used. The higher the heat at saturation, the less dissolves. The host lies 24 meV per atom above its competing phases of other formulas, and is taken as level with them for the chemical potentials, which is a convention: setting them by the host and some of those phases could move a heat by many times that much.", "With the Cu on Pd, relaxing moves the nearest atoms: 12 Cr by 0.02 Å inwards on average. The Cu stays on the site, and as nearest neighbours has 12 Cr at 2.70 to 2.89 Å. By the cell's stress and the host's bulk modulus, each atom of Cu would shrink the crystal by 1.5 Å³, or 12% of a mean atom's volume. The Cu has next to no moment.", "On Cr2 the Cu would change the volume by −1.3 Å³, and has 2 N at 1.91 Å. On Cr1 it would change the volume by −1.4 Å³, and has 2 N at 1.97 Å. On N it would change the volume by +11.3 Å³, ends 2.39 Å off the site, and has 4 Cr at 2.25 to 2.43 Å and 2 Pd at 2.34 Å.", "No site between the atoms was calculated. Each cell was relaxed again after the Cu had been pushed 0.3 Å off its place, so that no symmetry could hold it. That lowered the cell's energy by 1.95 eV for the lone Cu on N, and the results above are for that form. A lower form may still have been missed. Zero-point motion and the entropy of vibrations are left out.", "The remaining notes are on the crystal's structure and ground state.", "The crystal's relaxation began in space group Pm-3m with 5 atoms in the primitive cell, and didn't keep that symmetry."]}, "run_times": {"this_property": ["Choice of a supercell: 2 s on 16 vCPUs (AMD EPYC).", "r²SCAN single point, 17 runs (spin-polarised): from 8 s (10 atoms, 1,152 k-points) to 5.3 min (80 atoms, 144 k-points) on 16 vCPUs, summing to 33 min.", "r²SCAN single point (80 atoms, 144 k-points, spin-polarised): 11 min on 32 vCPUs (Intel Xeon).", "r²SCAN relaxation in a fixed cell, 13 runs (80 atoms, 16 k-points, spin-polarised): from 45 s (5 steps) to 9.7 min (18 steps) on 16 vCPUs, summing to 35 min.", "Together these used 24 vCPU-hours.", "Its runs, timed or not, include those on the perfect crystal, but not any shared ones behind its elements' energies and its competing phases."]}}